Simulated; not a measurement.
{"formula": "Sc5Sn3As", "space_group": "P6_3/mcm", "property": "band gap", "method": {"name": "HSE06, without phonons or spin–orbit coupling", "program": "dft", "known_error": "In our tests HSE06 closed several narrow gaps, of up to 0.3 eV, and an optical one of 0.75 eV. A zero can also be false where the real crystal has a lower symmetry."}, "caution": "The crystal's structure or ground state is in some doubt; see the notes after the results.", "structure": {"cell": {"a": 8.635, "c": 6.212}, "sites": [["Sc", "4d", "1/3", "2/3", 0], ["Sc", "6g", 0.2492, 0, 0.25], ["Sn", "6g", 0.6018, 0, 0.25], ["As", "2b", 0, 0, 0]], "relaxed_in": "r²SCAN", "starting_structure": "a guess, made by putting other elements into another crystal's structure, and relaxing or resizing it with learned potentials"}, "values": {"band_gap_eV": 0.0, "sizes_of_the_largest_moments_within_atomic_spheres_μB": {"Sc": 0.24}}, "ground_state": {"method": "r²SCAN", "program": "dft", "energy_above_hull_meV_per_atom": 0, "band_gap_eV": 0.0, "band_gap_with_spin_orbit_eV": 0.0, "magnetic_order": "antiferromagnetic"}, "notes_on_the_results": {"notes": ["The remaining notes are on the crystal's structure and ground state.", "Only some starts reach its moments, and DFT often gives such a metal moments that the real one lacks, so this one's may not be real."]}, "run_times": {"this_property": ["HSE06 single point with band energies (18 atoms, 80 k-points, bands at 12 k-points, spin-polarised): 4.0 min on 32 vCPUs (AMD EPYC)."]}}